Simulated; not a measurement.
{"formula": "C9H12N2O5", "space_group": "P2_1", "property": "refractive index and optical absorption", "method": {"name": "r²SCAN+rVV10 by independent particles, moved to HSE06's gap, without excitons, local fields, phonons or spin–orbit coupling", "program": "dft", "known_error": "In our tests on three crystals of molecules or rare-gas atoms the refractive index was 6 to 9% too high, partly because their relaxed cells are denser than the measured ones."}, "notes": ["The onsets rest on HSE06's gap, which is too narrow in such crystals, and leave out excitons, which lower a real edge and so take back much of that error, or reverse it. In our two tests, that gap lay 0.3 and 0.4 eV above the measured edge of absorption.", "Coordinates of k are in the reciprocal axes of the conventional cell.", "The remaining notes are on the crystal's structure and ground state.", "In a crystal of molecules, the gap in r²SCAN+rVV10 was typically 35 to 45% narrower than by G₀W₀ in our tests."], "structure": {"cell": {"a": 6.117, "b": 5.234, "c": 15.422, "beta": 101.76}, "sites": [["C", "2a", 0.0165, 0, 0.1189], ["C", "2a", 0.0913, 0.6388, 0.6403], ["C", "2a", 0.1576, 0.3023, 0.7611], ["C", "2a", 0.1674, 0.8372, 0.5944], ["C", "2a", 0.185, 0.357, 0.8609], ["C", "2a", 0.2344, 0.5184, 0.7105], ["C", "2a", 0.389, 0.913, 0.6198], ["C", "2a", 0.4573, 0.5968, 0.7331], ["C", "2a", 0.4638, 0.2941, 0.3116], ["H", "2a", 0.0154, 0.7512, 0.2675], ["H", "2a", 0.0807, 0.0766, 0.3794], ["H", "2a", 0.0564, 0.9324, 0.5405], ["H", "2a", 0.2038, 0.1387, 0.9753], ["H", "2a", 0.1086, 0.9732, 0.883], ["H", "2a", 0.2594, 0.1337, 0.7548], ["H", "2a", 0.2628, 0.6126, 0.0664], ["H", "2a", 0.333, 0.475, 0.8839], ["H", "2a", 0.2735, 0.3468, 0.1085], ["H", "2a", 0.2916, 0.3546, 0.294], ["H", "2a", 0.3822, 0.044, 0.9124], ["H", "2a", 0.4288, 0.0017, 0.2135], ["O", "2a", 0.0538, 0.2161, 0.1547], ["O", "2a", 0.1329, 0.8974, 0.0704], ["O", "2a", 0.3399, 0.2356, 0.5158], ["O", "2a", 0.3341, 0.6945, 0.3992], ["O", "2a", 0.3486, 0.4527, 0.0706], ["N", "2a", 0.2208, 0.1142, 0.911], ["N", "2a", 0.4708, 0.1283, 0.5755]], "relaxed_in": "r²SCAN+rVV10", "starting_structure": "a measured one from the Crystallography Open Database"}, "values": {"refractive_index_at_long_wavelengths": 1.74, "electronic_permittivity": 3.03, "refractive_index_at_589_nm": 1.79, "refractive_index_at_589_nm_by_polarisation": {"at 9° from c": 1.74, "along b": 1.8, "nearly perpendicular to the bc plane": 1.83}, "birefringence_at_long_wavelengths": 0.096, "birefringence_at_589_nm": 0.095, "abbe_number": 19, "onset_of_direct_absorption_at_1_per_μm_eV": 4.08, "onset_above_band_gap_eV": 0.14, "onset_of_direct_absorption_at_10_per_μm_eV": 4.08, "direct_absorption_at_589_nm_per_μm": 0, "efficiency_of_an_ideal_solar_cell_0.5_μm_thick_by_direct_absorption_percent": 0.0}, "ground_state": {"method": "r²SCAN+rVV10", "program": "dft", "energy_above_hull_meV_per_atom": 265, "magnetic_order": "none"}, "notes_on_the_results": {"notes": ["Every transition is moved up by 0.88 eV, which makes the least direct gap 4.08 eV, as in HSE06. The band gap in HSE06 is 3.94 eV, and without phonons nothing is absorbed between the two.", "The transition across r²SCAN+rVV10's least direct gap, at a point near k = (0.5, 0.43, −0.5), is weak: its Kane energy 2|p|²/m is 0.98 eV, as a mean over polarisations. That is summed over the 2 transitions within about 0.03 eV of the lowest. The first transition at that point whose mean Kane energy is 1 eV or more lies 1.29 eV higher. But absorption is strong just above that gap, so the transition across the least direct gap doesn't describe the edge.", "The polarisations' onsets lie close together: their spread, from where one reaches 1 per μm to where all do, is 0.04 eV.", "Up to 11 eV, the mean ε₂, smoothed by 0.1 eV, has peaks of 3.8 at 4.2 eV, 2.2 at 5.6 eV, 2.3 at 6.2 eV and 2.1 at 7.0 eV.", "The remaining notes are on the crystal's structure and ground state.", "Its volume ends 5% smaller than in the measured structure from which it began. The calculation leaves out thermal and zero-point expansion."]}, "run_times": {"this_property": ["HSE06 single point with band energies (56 atoms, 12 k-points, bands at 7 k-points): 32 s on 16 vCPUs (AMD EPYC).", "r²SCAN+rVV10 single point with independent-particle optics (56 atoms, 40 k-points, 20-point k-mesh for the optics, 213 bands, k·p interpolation between the k-points): 38 s on 16 vCPUs (AMD EPYC).", "r²SCAN+rVV10 single point with independent-particle optics (56 atoms, 40 k-points, 1 k-point for the optics, 76 empty bands): 34 s on 16 vCPUs (AMD EPYC).", "Together these used 28 vCPU-minutes."]}}